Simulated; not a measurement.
{"formula": "Ti3N2S", "space_group": "P6_3/mmc", "property": "electric field gradients and quadrupole couplings", "method": {"name": "r²SCAN", "program": "dft", "known_error": "In our tests on 74 crystals, 83 quadrupole couplings of various elements lay typically 10% from the measured ones, and within 25% four times in five, though small ones can be far off."}, "notes": ["The gradients are for atoms at rest. Vzz is the tensor's principal value of largest size. A coupling is the size of eQVzz/h, for the isotope's tabulated quadrupole moment Q (Stone, IAEA, INDC(NDS)-0833, 2021). A site's number counts its element's sites in the structure's order."], "caution": "Some of these results are doubtful; see the notes after them.", "values": {"sites": {"Ti1": {"Vzz_1e21_V_per_m2": 0.53, "asymmetry": 0.0, "isotope": "49Ti", "quadrupole_coupling_size_MHz": 3.14, "highest_NQR_line_MHz": 0.674}, "Ti2": {"Vzz_1e21_V_per_m2": 0.11, "asymmetry": 0.0, "isotope": "49Ti", "quadrupole_coupling_size_MHz": 0.666, "highest_NQR_line_MHz": 0.143}, "N": {"Vzz_1e21_V_per_m2": -0.23, "asymmetry": 0.0, "Vzz_axis": "along c", "isotope": "14N", "quadrupole_coupling_size_MHz": 0.112, "highest_NQR_line_MHz": 0.084}, "S": {"Vzz_1e21_V_per_m2": 3.77, "asymmetry": 0.0, "isotope": "33S", "quadrupole_coupling_size_MHz": 6.33, "highest_NQR_line_MHz": 3.17}}}, "structure": {"cell": {"a": 3.08, "c": 16.216}, "sites": [["Ti", "2a", 0, 0, 0], ["Ti", "4f", "1/3", "2/3", 0.1452], ["N", "4f", "1/3", "2/3", 0.5738], ["S", "2b", 0, 0, 0.25]], "relaxed_in": "r²SCAN", "starting_structure": "a calculated one from the Open Quantum Materials Database"}, "ground_state": {"method": "r²SCAN", "program": "dft", "energy_above_hull_meV_per_atom": 77, "magnetic_order": "none"}, "notes_on_the_results": {"notes": ["At N, a coarser mesh of k-points changes the gradient by 10%.", "By Löwdin's projections, N's p orbital along the axis of Vzz holds 1.44 electrons, and the two across it 1.43 each on average. These counts move charge from anions to cations, so they compare only between sites with like neighbours, and to about 0.03 electron. In our tests an imbalance of under 0.2 electron followed the gradient poorly.", "At Ti1, Ti2 and S, a coarser mesh of k-points may change the gradient by up to a quarter, or by 0.04 × 10²¹ V/m² where it is small."]}, "run_times": {"this_property": ["r²SCAN single point with electric field gradients (12 atoms, 1,764 k-points): 7 s on 16 vCPUs (AMD EPYC).", "r²SCAN single point with electric field gradients (12 atoms, 768 k-points): 10 s on 4 vCPUs (AMD EPYC).", "r²SCAN single point (12 atoms, 768 k-points): 18 s on 4 vCPUs (AMD EPYC).", "Together these used 3.7 vCPU-minutes."]}}